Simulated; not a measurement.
{"formula": "PdAl", "space_group": "Pm-3m", "property": "relaxed structure and ground state", "method": {"name": "PBEsol", "program": "dft", "in_general": "The crystal is relaxed with density functional theory in a plane-wave PAW code, using PBEsol, a GGA functional, with spin. DFT starts from a learned potential's guess (PET-MAD or PET-OMat) where that lies near the starting structure, and from the starting structure too where the guess goes far. A few collinear magnetic orders are tried wherever a moment survives, and the relaxation keeps the starting symmetry unless such an order lowers it. All this is at 0 K, for perfectly ordered crystals, without zero-point energy, spin–orbit coupling, a Hubbard U or long-range dispersion forces."}, "structure": {"cell": {"a": 3.042}, "sites": [["Pd", "1a", 0, 0, 0], ["Al", "1b", 0.5, 0.5, 0.5]], "relaxed_in": "PBEsol", "starting_structure": "a calculated one from the Materials Project", "before_relaxation": {"space_group": "Pm-3m", "cell": {"a": 3.051}, "sites": [["Pd", "1a", 0, 0, 0], ["Al", "1b", 0.5, 0.5, 0.5]]}}, "values": {"volume_Å3_per_atom": 14.08, "density_g_per_cm3": 7.87, "formation_energy_eV_per_atom": -0.896, "band_gap_eV": 0.0, "magnetic_order": "none"}, "notes_on_the_results": {"notes": ["Relaxed PdAl: space group Pm-3m, 2 atoms in the primitive cell, 14.08 Å³ per atom, 7.87 g/cm³", "Neighbours: Pd has 8 Al at 2.63 Å and 6 Pd at 3.04 Å. Al has 8 Pd at 2.63 Å and 6 Al at 3.04 Å.", "Formation energy: −0.896 eV per atom, from fcc Pd (space group Fm-3m) and fcc Al (space group Fm-3m).", "Magnetism: no moments. No lower state came from starting with parallel spins.", "Band gap (PBEsol): none, so it is a metal. The density of states at the Fermi level, averaged over about 0.1 eV, is 0.31 per eV per atom."]}, "run_times": {"this_calculation": ["PBEsol single point, 4 runs (2 atoms): from 4 s to 6 s (both of those: 2,048 k-points, spin-polarised, light settings) on 4 vCPUs, summing to 20 s.", "PBEsol relaxation, 2 runs (2 atoms): 6 s (8,788 k-points, 4 steps) and 9 s (3,456 k-points, 5 steps) on 4 vCPUs.", "PBEsol single point with band energies (2 atoms, 1,458 k-points, bands at 248 k-points): 6 s on 4 vCPUs (Intel Xeon).", "Together these used 2.7 vCPU-minutes."]}}